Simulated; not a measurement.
{"formula": "ScAlCO", "space_group": "P6_3mc", "property": "point defect", "of": {"defect": "O vacancy"}, "method": {"name": "DD-RSH-CAM supercell at one k-point, with the atoms held where r²SCAN left them after a search in PBEsol, and corrected for its size", "program": "VASP 6.6.1, with our DFT code for the band gap and the permittivities, and pydefect 0.10.1 for the correction", "known_error": "Seven anion vacancies' levels were 0.2 eV from measured ones on average."}, "notes": ["Charges from +2 to −2 were calculated, in a supercell of 72 atoms whose images lie 9.7 Å apart. There, at one mean-value k-point, away from Γ, VASP relaxed ten defect structures with PBEsol, and then, with r²SCAN, the best at each charge that the defect held. A relaxation stops, often at its first step in the second functional, once it is predicted to gain under 4 meV more in the first or 8 meV in the second, and that gain is counted. One that runs out of steps may have up to 50 meV left. The size correction (after Kumagai and Oba) uses a static permittivity of 13 to 22 by axis.", "VASP then ran DD-RSH-CAM on four of the defect's structures and on the perfect cell, with the atoms held. Those are the states that were stable in r²SCAN or might become so, and the hybrid hasn't tested any other charge. The valence-band top is the perfect cell's highest level, moved by r²SCAN's step from its k-point to the true top, and the gap of 2.5 eV is DD-RSH-CAM's by our DFT code. DD-RSH-CAM's share of exact exchange falls from 100% at short range to 14% at long range, which is the inverse of the crystal's electronic permittivity, and is half way between at 0.3 Å.", "The remaining notes are on the crystal's structure and ground state.", "The gap in r²SCAN is typically 20 to 30% too narrow, by our tests."], "caution": "Some of these results are doubtful; see the notes after them.", "values": {"stable_charges": null, "transition_levels": null}, "structure": {"cell": {"a": 3.245, "c": 10.177}, "sites": [["Sc", "2b", "1/3", "2/3", 0], ["Al", "2a", 0, 0, 0.2167], ["C", "2b", "1/3", "2/3", 0.6381], ["O", "2a", 0, 0, 0.3932]], "relaxed_in": "r²SCAN", "starting_structure": "a calculated one from the Materials Project"}, "ground_state": {"method": "r²SCAN", "program": "our DFT code", "energy_above_hull_meV_per_atom": 0, "magnetic_order": "none"}, "notes_on_the_results": {"notes": ["Its levels in DD-RSH-CAM aren't settled, since at a charge of −1 a carrier has a wide orbital, which in so small a cell gains up to 0.3 eV too much by exchange with itself.", "Counting from the valence-band top, the study from r²SCAN's energies, in HSE06's gap of 2.2 eV, has (+2/+1) at 0.23 eV; (+1/0) at 0.75 eV. That puts (+2/+1) 1.95 eV and (+1/0) 1.43 eV below HSE06's conduction-band bottom. Not all of that study's levels are settled.", "These further numbers aren't settled. By DD-RSH-CAM's own states, at +2, +1, 0 and −1, (+2/+1) lies 0.36 eV above the valence-band top, (+1/0) lies 0.86 eV above the valence-band top and (0/−1) lies 0.04 eV below the conduction-band bottom. The energy of so spread an electron depends on the cell. At its one k-point, the perfect crystal's lowest empty level lies 0.37 eV above the conduction-band bottom, and the electron gains up to 0.27 eV by exchange with itself."]}, "run_times": {"this_property": ["Our DFT code, r²SCAN DFPT permittivity and Born charges with their ground state (8 atoms, 243 k-points, 576-point k-mesh for the density and further k-points of its own for the field's response): 20 s on 4 vCPUs (AMD EPYC 9R45).", "Our DFT code, RPA@r²SCAN dielectric matrix at one q-point with its ground state (8 atoms, 9 k-points, 833 empty bands, 150 eV screening cutoff): 13 s on 4 vCPUs (AMD EPYC).", "Our DFT code, DD-RSH-CAM single point (8 atoms, 147 k-points): 19 s on 16 vCPUs (AMD EPYC).", "Our DFT code, DD-RSH-CAM's screened stand-in single point with band energies (8 atoms, 147 k-points, bands at 2 k-points): 32 s on 16 vCPUs (AMD EPYC).", "Our DFT code, r²SCAN single point (8 atoms, 147 k-points): 4 s on 4 vCPUs (Intel Xeon 6975P-C).", "Our DFT code, HSE06 single point with band energies (8 atoms, 147 k-points, bands at 2 k-points): 23 s on 16 vCPUs (AMD EPYC).", "Our DFT code, r²SCAN single point with band energies (8 atoms, 243 k-points, bands at 4 k-points): 5 s on 4 vCPUs (AMD EPYC).", "Our DFT code, r²SCAN DFPT Γ-point phonons, permittivity and Born charges with their ground state (8 atoms, 243 k-points, 576-point k-mesh for the density and further k-points of its own for the field's response): 21 s on 16 vCPUs (AMD EPYC).", "pydefect, finite-size charge corrections, 14 runs: 2 to 4 s each on 4 vCPUs (AMD EPYC), summing to 37 s.", "Its runs, timed or not, include those on the perfect crystal, and the semilocal search for the defect's structures."]}}